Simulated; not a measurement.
{"formula": "BaIr3Si7", "space_group": "R-3c", "property": "plasma frequency and Fermi velocity", "method": {"name": "r²SCAN", "program": "The DFT code and BoltzTraP2 26.3.1", "known_error": "In our tests on 28 metals, its plasma frequencies missed the measured ones by 13% in the median and were mostly too high, most of all in the magnets Fe and FeSn, at 1.7 and 2.6 times the measured."}, "notes": ["BoltzTraP2 interpolated the bands from 80 irreducible k-points. The sums over the Fermi surface are at 300 K, without spin–orbit coupling. The plasma frequency is Drude's, unscreened. All electrons are taken to have one mean free path λ, which isn't calculated. Correlations that make electrons heavier are left out."], "structure": {"cell": {"a": 7.753, "c": 20.472}, "sites": [["Ba", "6b", 0, 0, 0], ["Ir", "18e", 0.316, 0, 0.25], ["Si", "6a", 0, 0, 0.25], ["Si", "36f", 0.0109, 0.1972, 0.1388]], "relaxed_in": "r²SCAN", "starting_structure": "a calculated one from the Alexandria database"}, "values": {"plasma_frequency_eV": 1.82, "rms_fermi_velocity_1e5_m_per_s": 2.58, "resistivity_times_mean_free_path_1e-16_ohm_m2": 44.1, "lowest_plasma_frequency_eV": 1.58, "highest_plasma_frequency_eV": 2.24, "resistivity_times_mean_free_path_along_best_axis_1e-16_ohm_m2": 35.1, "resistivity_times_mean_free_path_along_worst_axis_1e-16_ohm_m2": 50.7}, "ground_state": {"method": "r²SCAN", "program": "dft", "energy_above_hull_meV_per_atom": 121, "magnetic_order": "none"}, "notes_on_the_results": {"notes": ["The plasma frequency is 1.58 eV in the ab plane and 2.24 along c, with a root mean square of 1.82. On their own k-mesh, these sums have 0.31 states per eV and atom at the Fermi level.", "The resistivity times λ is 50.7 × 10⁻¹⁶ Ω m² in the ab plane and 35.1 along c, with a harmonic mean of 44.1."]}, "run_times": {"this_property": ["r²SCAN single point with band energies, 3 runs (22 atoms, 5×5×5 k-mesh): from 14 s (bands at 32 k-points) to 59 s (bands at 320 k-points) on 16 vCPUs (Intel Xeon), summing to 89 s.", "BoltzTraP2, band interpolation and Boltzmann transport, 2 runs (22 atoms, 4 bands): 2 s (80 irreducible k-points) and 3 s (32 irreducible k-points) on 4 vCPUs (AMD EPYC).", "Together these used 24 vCPU-minutes."]}}